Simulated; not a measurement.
{"formula": "YCoO3", "space_group": "Pnma", "property": "point defect", "of": {"defect": "Cl on O's site", "site": ["O", "8d", 0.2, 0.5488, 0.6945]}, "method": {"name": "r²SCAN supercell at one k-point, searched from several starting structures in PBEsol, corrected for its size, and set against HSE06's band edges", "program": "VASP 6.6.1, with our DFT code for the band edges and the permittivity, and pydefect 0.10.1 for the correction"}, "notes": ["Charges from +1 to −1 were calculated, in a supercell of 80 atoms whose images lie 10.3 Å apart. There, at one mean-value k-point, away from Γ, VASP relaxed eleven defect structures with PBEsol, and then, with r²SCAN, the best at each charge that the defect held. A relaxation stops, often at its first step in the second functional, once it is predicted to gain under 4 meV more in the first or 8 meV in the second, and that gain is counted. One that runs out of steps may have up to 50 meV left. The size correction (after Kumagai and Oba) uses a static permittivity of 16.7 to 17.5 by axis. Of two sites it is on the one that is lowest at a charge of +1, by 0.10 eV in PBEsol. Its other charges were started only there, and on another site its levels may differ.", "Only the nearest neighbours are listed, so longer bonds may be left out. The host's Co may turn high-spin beside a defect, which wasn't sought, so lower states may have been missed. HSE06 may make the gap of a non-magnetic compound of Co far too wide, as it does pyrite's by over 1 eV, so levels may lie nearer one edge or both than is given. The edges' error also passes into the formation energies of charged states, and of those with a shallow or localised carrier.", "The remaining notes are on the crystal's structure and ground state.", "A real form can lie above another if it is made at high pressure or temperature. DFT can also misrank two forms, as r²SCAN puts rutile above anatase, and hcp Co above bcc."], "caution": "Some of these results are doubtful; see the notes after them.", "values": {"host_band_gap_eV": 3.17, "stable_charges": [1, 0], "transition_levels": [{"charges": "+1/0", "above_valence_band_eV": 2.48, "below_conduction_band_eV": 0.69}], "formation_energy_with_fermi_level_at_valence_band_top_eV": {"+1": 1.25, "0": 3.72}, "formation_energy_with_fermi_level_in_mid_gap_eV": 2.83, "growth_for_these_energies": {"chemical_potentials_from_elements_at_0_K_eV": {"Cl": -1.2, "O": -1.09}, "in_equilibrium_with": ["Cl₂ gas at 1000 K and 1 bar", "solid Y₂O₃ from the Materials Project", "solid Co₃O₄ from the Materials Project"]}, "unpaired_electrons": {"+1": 0, "0": 1}, "capture_of_a_carrier": {"charge_before": 0, "captures": "hole", "zero_phonon_line_eV": 2.48, "relaxation_energy_eV": 0.25, "mean_phonon_energy_meV": 60, "huang_rhys_factor": 4.1, "classical_barrier_to_nonradiative_capture_eV": 5.02, "emission_peak_if_radiative_eV": 2.23, "emission_width_at_300_K_eV": 0.32}}, "structure": {"cell": {"a": 5.413, "b": 7.358, "c": 5.131}, "sites": [["Y", "4c", 0.0697, 0.25, 0.4816], ["Co", "4a", 0, 0, 0], ["O", "4c", 0.4739, 0.25, 0.5968], ["O", "8d", 0.2, 0.5488, 0.6945]], "relaxed_in": "r²SCAN", "starting_structure": "a calculated one from the Materials Project"}, "ground_state": {"method": "r²SCAN", "program": "our DFT code", "energy_above_hull_meV_per_atom": 14, "magnetic_order": "none"}, "notes_on_the_results": {"notes": ["Aligned by the mean electrostatic potential, HSE06's valence-band top lies 1.65 eV below r²SCAN's, and its conduction-band bottom 0.54 eV above r²SCAN's, whose gap is 0.98 eV with the supercell's settings. Unless it is said below, a deep level stays put while those edges move, so its depth changes by that edge's shift.", "At a charge of +1, it has 2 Co at 2.11 to 2.14 Å and 3 Y at 2.50 to 2.71 Å, where O had 2 Co at 1.94 Å and 3 Y at 2.27 to 2.55 Å. At a charge of 0, with one unpaired electron and 71% of the atoms' spin on two Co, it has 2 Co at 2.09 to 2.13 Å and 3 Y at 2.54 to 2.68 Å, where O had 2 Co at 1.94 Å and 3 Y at 2.27 to 2.55 Å.", "By these energies the crystal can't form from O₂ at 1000 K and 1 bar (−1.10 eV for O), so the growth that needs the least of that gas is taken, whether or not it is the best.", "At a charge of 0 the defect can capture a hole from the valence-band top, which frees 2.48 eV. The atoms then move, by 0.9 amu^½ Å in mass-weighted distance, and give 0.25 eV to phonons, so the emission peaks at 2.23 eV. Of that relaxation, 0.12 eV is the correction for the cell's size, mostly for the ions' polarisation beyond it. The motion and its forces are only those within the cell. By the forces that set off that motion, the phonons' mean energy is 60 meV, and so the Huang–Rhys factor is 4.1. That makes the band 0.29 eV wide at half its height in the cold, and 0.32 eV at 300 K. The two states' parabolas cross 5.0 eV up, which is the classical barrier to capture without light. Any error in HSE06's gap passes into these energies. Stiff modes rule the phonons' mean energy, so the Huang–Rhys factor is a lower bound. In our tests in GaN, this method's emission peaks were 0.15 to 0.9 eV too low.", "At a charge of −1 the extra electrons spread widely from each of the search's usual starting structures that settled in PBEsol, whose conduction band lies too low. A DX centre isn't ruled out.", "The remaining notes are on the crystal's structure and ground state.", "The crystal lies 14 meV per atom above another structure of this formula, one from our own calculations in space group P2_1/m.", "At its size, the gap in r²SCAN is typically 20 to 40% too narrow, by our tests, and can be under half the real one."], "on_the_method": {"known_error": "Twenty donors' levels were 0.15 eV from measured ones on average, but the seven deeper than 0.1 eV were 0.4 off and the worst 1.4; formation energies were 0.5 eV off for Schottky and Frenkel pairs, nearly all in halides, and a like calculation of neutral oxygen vacancies was 0.8 eV off."}}, "run_times": {"this_property": ["Our DFT code, r²SCAN single point, 2 runs (20 atoms): 9 s (54 k-points) and 15 s (200 k-points) on 4 vCPUs (AMD EPYC).", "Our DFT code, HSE06 single point with band energies (20 atoms, 90 k-points, bands at 4 k-points): 3.4 min on 16 vCPUs (AMD EPYC).", "Our DFT code, r²SCAN single point with band energies (20 atoms, 96 k-points, bands at 4 k-points): 21 s on 4 vCPUs (AMD EPYC).", "Our DFT code, r²SCAN DFPT Γ-point phonons, permittivity and Born charges with their ground state (20 atoms, 120 k-points, further k-points of its own for the field's response): 3.2 min on 16 vCPUs (AMD EPYC).", "pydefect, finite-size charge corrections, 15 runs: 2 to 3 s each on 4 vCPUs, summing to 43 s.", "Its runs, timed or not, include those on the perfect crystal, and any on an element, but not those behind its hull of competing phases."]}}